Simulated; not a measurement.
{"formula": "KBi(C2O4)2·5H2O", "space_group": "Fdd2", "property": "electric field gradients and quadrupole couplings", "method": {"name": "r²SCAN+rVV10", "program": "dft", "known_error": "In our tests on 74 crystals, 83 quadrupole couplings of various elements lay typically 10% from the measured ones, and within 25% four times in five, though small ones can be far off."}, "notes": ["The gradients are for atoms at rest. Vzz is the tensor's principal value of largest size. A coupling is the size of eQVzz/h, for the isotope's tabulated quadrupole moment Q (Stone, IAEA, INDC(NDS)-0833, 2021, and for Bi arXiv:2503.19488). A site's number counts its element's sites in the structure's order. The gradients are calculated with harder PAW data than usual, which can change the gradients at elements other than Bi by about a tenth.", "Spin–orbit coupling is left out, which can move the gradients at and beside Bi. In our tests it moved some heavy elements' by next to nothing, and Bi's in Bi₂Se₃ by over half.", "Our tests had no ²H. Where water or a CH₃, NH₃ or NH₄ group turns, a measured coupling is an average, and can be far smaller.", "The remaining notes are on the crystal's structure and ground state.", "Without spin–orbit coupling, a wide gap in r²SCAN+rVV10 of an oxide of Bi is typically within about 10% of the measured edge of absorption."], "caution": "Some of these results are doubtful; see the notes after them.", "structure": {"cell": {"a": 8.681, "b": 16.97, "c": 16.152}, "sites": [["K", "8a", 0, 0, 0.0026], ["Bi", "8a", 0, 0, 0.4935], ["H", "16b", 0.0686, 0.1156, 0.1438], ["H", "16b", 0.0129, 0.3773, 0.3631], ["H", "16b", 0.0648, 0.2208, 0.0457], ["H", "16b", 0.0888, 0.2264, 0.9523], ["H", "16b", 0.091, 0.4964, 0.711], ["C", "16b", 0.0399, 0.1294, 0.641], ["C", "16b", 0.0454, 0.3688, 0.8547], ["O", "8a", 0, 0, 0.1753], ["O", "16b", 0.0203, 0.1807, 0.6954], ["O", "16b", 0.0266, 0.3169, 0.8004], ["O", "16b", 0.0385, 0.2538, 0.9976], ["O", "16b", 0.0593, 0.0877, 0.3822], ["O", "16b", 0.0646, 0.4153, 0.1136], ["O", "16b", 0.1097, 0.4047, 0.3727]], "relaxed_in": "r²SCAN+rVV10", "starting_structure": "a calculated one from the Materials Project"}, "values": {"sites": {"K": {"Vzz_1e21_V_per_m2": 2.27, "asymmetry": 0.56, "isotope": "39K", "quadrupole_coupling_size_MHz": 3.31, "highest_NQR_line_MHz": 1.74}, "Bi": {"Vzz_1e21_V_per_m2": 8.68, "asymmetry": 0.5, "Vzz_axis": "at 83° to its shortest bond (to O)", "isotope": "209Bi", "quadrupole_coupling_size_MHz": 88.5, "highest_NQR_line_MHz": 14.5}, "H1": {"Vzz_1e21_V_per_m2": 3.79, "asymmetry": 0.1, "isotope": "2H", "quadrupole_coupling_size_MHz": 0.262, "highest_NQR_line_MHz": 0.203}, "H2": {"Vzz_1e21_V_per_m2": 3.7, "asymmetry": 0.13, "isotope": "2H", "quadrupole_coupling_size_MHz": 0.255, "highest_NQR_line_MHz": 0.2}, "H3": {"Vzz_1e21_V_per_m2": 3.28, "asymmetry": 0.14, "isotope": "2H", "quadrupole_coupling_size_MHz": 0.226, "highest_NQR_line_MHz": 0.178}, "H4": {"Vzz_1e21_V_per_m2": 3.89, "asymmetry": 0.12, "isotope": "2H", "quadrupole_coupling_size_MHz": 0.269, "highest_NQR_line_MHz": 0.209}, "H5": {"Vzz_1e21_V_per_m2": 3.33, "asymmetry": 0.12, "isotope": "2H", "quadrupole_coupling_size_MHz": 0.23, "highest_NQR_line_MHz": 0.179}, "C1": {"Vzz_1e21_V_per_m2": 4.76, "asymmetry": 0.13}, "C2": {"Vzz_1e21_V_per_m2": 4.58, "asymmetry": 0.02}, "O1": {"Vzz_1e21_V_per_m2": -12.2, "asymmetry": 0.91, "isotope": "17O", "quadrupole_coupling_size_MHz": 7.54, "highest_NQR_line_MHz": 2.02}, "O2": {"Vzz_1e21_V_per_m2": -11.1, "asymmetry": 0.54, "isotope": "17O", "quadrupole_coupling_size_MHz": 6.84, "highest_NQR_line_MHz": 1.95}, "O3": {"Vzz_1e21_V_per_m2": -11.3, "asymmetry": 0.58, "isotope": "17O", "quadrupole_coupling_size_MHz": 7.0, "highest_NQR_line_MHz": 1.99}, "O4": {"Vzz_1e21_V_per_m2": -13.6, "asymmetry": 0.81, "isotope": "17O", "quadrupole_coupling_size_MHz": 8.41, "highest_NQR_line_MHz": 2.29}, "O5": {"Vzz_1e21_V_per_m2": -11.1, "asymmetry": 0.59, "isotope": "17O", "quadrupole_coupling_size_MHz": 6.85, "highest_NQR_line_MHz": 1.94}, "O6": {"Vzz_1e21_V_per_m2": -10.8, "asymmetry": 0.73, "isotope": "17O", "quadrupole_coupling_size_MHz": 6.67, "highest_NQR_line_MHz": 1.85}, "O7": {"Vzz_1e21_V_per_m2": -13.9, "asymmetry": 0.82, "isotope": "17O", "quadrupole_coupling_size_MHz": 8.6, "highest_NQR_line_MHz": 2.34}}}, "ground_state": {"method": "r²SCAN+rVV10", "program": "dft", "energy_above_hull_meV_per_atom": 33, "magnetic_order": "none"}, "notes_on_the_results": {"notes": ["By Löwdin's projections, Bi's p orbital along the axis of Vzz holds 0.45 electrons, and the two across it 0.47 each on average. These counts move charge from anions to cations, so they compare only between sites with like neighbours, and to about 0.03 electron. In our tests an imbalance of under 0.2 electron followed the gradient poorly.", "Where the asymmetry is near 1, Vzz's sign and axis say little."]}, "run_times": {"this_property": ["r²SCAN+rVV10 single point with electric field gradients (58 atoms, 96 k-points, 800 eV cutoff): 2.0 min on 16 vCPUs (AMD EPYC).", "r²SCAN+rVV10 single point (58 atoms, 96 k-points): 50 s on 16 vCPUs (AMD EPYC).", "Together these used 45 vCPU-minutes."]}}